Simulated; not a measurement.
{"formula": "TeS", "space_group": "P1", "property": "lattice thermal conductivity", "of": {"temperature_K": 300}, "method": {"name": "the phonons' Boltzmann equation with three-phonon, four-phonon and isotope scattering, and wave-like tunnelling between branches, on forces from r²SCAN+rVV10", "program": "The DFT code, phono3py 4.13 and FourPhonon 1.3, with our own scripts for the force constants and the isotopes' scattering", "known_error": "In our test of r²SCAN+rVV10 near 300 K on 14 crystals of layers or chains, and none of molecules, it was typically a factor of 1.4 from the measured value, and mostly too high. Our tests used an earlier version of our scripts."}, "notes": ["Te and S are ordered here on sites with like surroundings, over which a real sample may mix them at random. The conductivity is the ordered model's. Scattering by disorder is left out, so the disordered alloy's may be several times lower, above all where it mixes unlike masses.", "The conductivity is a mean over directions, for the perfect lattice as it is at 0 K, whether or not that survives to this temperature.", "The force constants were fitted to the forces in 296 randomly displaced supercells, with Born charges found by perturbation theory with r²SCAN.", "Across weak bonds the value is the least sure: in three layered crystals, other random supercells moved it by 11 to 24%, and the ratio of the best direction to the worst by up to 37%.", "The strongest bonds set the cubic forces' share, which says little of a loosely held atom.", "The carriers' medians are weighted by the heat that each mode carries, and that of the free path needn't be the product of the other two. These medians follow whichever modes still carry the heat, so more scattering can raise them.", "The carriers' speed along a direction is only its part that way, and the figures that name no direction are of the mean.", "Branches are counted from the lowest at each wavevector.", "The phonons' mesh has 2,023 wavevectors, and a listed mode's share of the heat is that of all its equivalent wavevectors together. The modes nearest Γ also stand for the longer waves that the mesh misses, so their shares, and those of the lowest frequencies, depend on the mesh.", "Tunnelling between branches is in the conductivity, and is left out of the shares of the heat and of the medians.", "The grains' walls are taken to scatter every phonon. The values by axis within one grain have the bulk crystal's tunnelling.", "An element's sites are numbered in the order in which the structure lists them.", "Wavevectors q are in the reciprocal axes of the conventional cell.", "The values leave out spin–orbit coupling.", "The remaining notes are on the crystal's structure and ground state.", "Without spin–orbit coupling, a narrow gap in r²SCAN+rVV10 of a compound of Sb, Te, Hg or Tl can be too wide as well as too narrow.", "With spin–orbit coupling a gap in r²SCAN+rVV10 is usually too narrow, so it needn't be nearer the real one than the gap without."], "structure": {"cell": {"a": 4.274, "b": 4.384, "c": 10.332, "alpha": 89.4, "beta": 89.12, "gamma": 62.41}, "sites": [["Te", "1a", 0, 0, 0], ["Te", "1a", 0.0013, 1.0016, 0.524], ["Te", "1a", 0.7335, 0.7283, 0.3352], ["S", "1a", 0.5356, 0.1928, 0.1678], ["S", "1a", 0.5262, 0.2045, 0.6948], ["S", "1a", 0.725, 0.8136, 0.8319]], "relaxed_in": "r²SCAN+rVV10", "starting_structure": "a guess, made by putting other elements into another crystal's structure, and relaxing or resizing it with learned potentials"}, "values": {"conductivity_W_per_m_K": 1.5, "conductivity_by_axis_W_per_m_K": {"a": 1.3, "b": 1.1, "c": 2.2}, "principal_conductivities_W_per_m_K": [0.86, 1.3, 2.2], "isotopically_pure_conductivity_W_per_m_K": 1.5, "conductivity_in_100_nm_grains_W_per_m_K": 1.1, "conductivity_by_axis_within_one_100_nm_grain_W_per_m_K": {"a": 1.1, "b": 0.87, "c": 1.6}, "frequency_below_which_heat_is_carried_in_100_nm_grains_cm-1": {"50%": 36, "90%": 72}, "percent_of_heat_by_the_lowest_three_branches_in_100_nm_grains": 72, "lattice_thermal_diffusivity_mm2_per_s": 1.1, "isochoric_heat_capacity_MJ_per_m3_K": 1.36, "heat_carriers": {"median_free_path_nm": null, "median_speed_km_per_s": 1.7, "median_lifetime_ps": null, "percent_of_heat_capacity_that_carries_half_the_heat": null}, "heat_carriers_along_the_best_direction": {"median_speed_km_per_s": 1.7, "median_lifetime_ps": null, "percent_of_heat_capacity_that_carries_half_the_heat": null}, "heat_carriers_along_the_worst_direction": {"median_speed_km_per_s": 0.89, "median_lifetime_ps": null, "percent_of_heat_capacity_that_carries_half_the_heat": null}, "frequency_below_which_heat_is_carried_cm-1": {"50%": 31, "90%": 66}, "percent_of_heat_by_frequency_cm-1": {"0 to 10": 9, "10 to 20": 18, "20 to 30": 21, "30 to 40": 19, "40 to 50": 11, "50 to 60": 9, "60 to 70": 4, "70 to 80": 2, "80 to 90": 1, "90 to 100": 1, "over 100": 5}, "percent_of_heat_by_branch": {"1": 24, "2": 27, "3": 27, "4": 5, "5": 6, "6": 3, "7 to 18": 7}, "modes_that_carry_the_most_heat": [{"branch": 3, "at": "q = (0, 0, 1/7)", "equivalent_wavevectors": 2, "frequency_cm-1": 18, "speed_km_per_s": 3.9, "lifetime_ps": null, "percent_of_heat": null}, {"branch": 2, "at": "q = (1/17, 0, 0)", "equivalent_wavevectors": 2, "frequency_cm-1": 9, "speed_km_per_s": 3.2, "lifetime_ps": null, "percent_of_heat": null}, {"branch": 2, "at": "q = (0, 1/17, 0)", "equivalent_wavevectors": 2, "frequency_cm-1": 9, "speed_km_per_s": 3.0, "lifetime_ps": null, "percent_of_heat": null}, {"branch": 2, "at": "q = (1/17, 1/17, 0)", "equivalent_wavevectors": 2, "frequency_cm-1": 10, "speed_km_per_s": 3.0, "lifetime_ps": null, "percent_of_heat": null}, {"branch": 1, "at": "q = (0, 1/17, 0)", "equivalent_wavevectors": 2, "frequency_cm-1": 8, "speed_km_per_s": 2.4, "lifetime_ps": null, "percent_of_heat": null}, {"branch": 3, "at": "q = (1/17, 0, 1/7)", "equivalent_wavevectors": 2, "frequency_cm-1": 23, "speed_km_per_s": 3.6, "lifetime_ps": null, "percent_of_heat": null}, {"branch": 2, "at": "q = (0, 0, 1/7)", "equivalent_wavevectors": 2, "frequency_cm-1": 11, "speed_km_per_s": 2.6, "lifetime_ps": null, "percent_of_heat": null}, {"branch": 3, "at": "q = (1/17, 1/17, 0)", "equivalent_wavevectors": 2, "frequency_cm-1": 15, "speed_km_per_s": 3.4, "lifetime_ps": null, "percent_of_heat": null}], "heat_capacity_weighted_anharmonic_linewidth_percent_of_frequency": 2.9, "that_linewidth_without_four_phonon_scattering_percent": 1.8, "cubic_forces_at_classical_thermal_displacements_percent_of_harmonic": 20, "four_phonon_percent_of_heat_carrying_phonons_scattering": 8, "tunnelling_percent_of_conductivity": 5}, "ground_state": {"method": "r²SCAN+rVV10", "program": "dft", "energy_above_hull_meV_per_atom": 38, "magnetic_order": "none"}, "notes_on_the_results": {"notes": ["The isotopes' scattering is by Tamura's formula, with each atom's density of modes from our own sum over 55,555 wavevectors, in place of phono3py's widths.", "The direction of the lowest principal value lies 14° from the normal to a and c.", "In a piezoelectric crystal single modes' lifetimes are sensitive to the dynamical quadrupoles, which are left out. So the listed modes have no lifetimes or shares of the heat, and only the speed is given for the carriers.", "The conductivity would be 9% higher without four-phonon scattering, and 1% lower in the relaxation-time approximation.", "Our own correction for the longest sound waves, which phono3py's mesh samples poorly, gives 10% of the conductivity.", "Tunnelling isn't calculated again for the mean values without four-phonon scattering, with one isotope of each element and in grains, but is held at 0.07 W/(m K).", "By the fitted force constants, the lowest optical mode at Γ is 50 cm⁻¹, moving the atoms mostly along a, with 90% of its kinetic energy on Te (47% on Te1 and 30% on Te2) and 10% on S; and the lowest mode of the waves that double the cell, at q = (0, 0, 1/2), is 26 cm⁻¹, with 90% of its kinetic energy on Te (47% on Te3 and 31% on Te2) and 10% on S. Under 40 cm⁻¹ the fit can be off by tens of cm⁻¹, and can hide a weak instability.", "A separate calculation of its harmonic spectrum, by frozen waves, found no imaginary mode at its own wavevectors."]}, "run_times": {"this_property": ["Drawing of randomly displaced supercells: 1 s on 4 vCPUs (AMD EPYC).", "r²SCAN+rVV10 single point, 182 runs: from 6 s (24 atoms, 12 k-points) to 28 s (30 atoms, 36 k-points) on 16 vCPUs (AMD EPYC), summing to 32 min.", "r²SCAN+rVV10 single point, 118 runs: from 14 s (18 atoms, 16 k-points) to 25 s (24 atoms, 8 k-points) on 4 vCPUs (AMD EPYC), summing to 36 min.", "r²SCAN DFPT permittivity and Born charges with their ground state (6 atoms, 140 k-points, further k-points of its own for the field's response): 63 s on 16 vCPUs (AMD EPYC).", "phono3py and FourPhonon, phonon Boltzmann transport with three-phonon scattering and randomly sampled four-phonon processes, after a fit of force constants to given forces (6 atoms, 2,023 three-phonon q-points): 8.0 min on 16 vCPUs (Intel Xeon).", "Together these used 13 vCPU-hours."]}}